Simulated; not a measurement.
{"material": "amorphous Ni₅₀Ti₂₈N₂₂", "nominal_atomic_percent": {"N": 22.0, "Ni": 50.0, "Ti": 28.0}, "how_its_cells_were_made": "The learned potential PET-MAD-S 1.6 cooled 6 melts of about 100 atoms (starting temperature 2500 to 2800 K) at 55 to 61 K/ps, with its pressure corrected to DFT's, to 45% of their starting temperature, and then to 300 K in a few ps. VASP, in r²SCAN at one k-point, without spin, then relaxed each glass's atoms and volume at 0 K. Springs keep nitrogen atoms from pairing while a cell is hot, so a real melt might lose that nitrogen as gas. So fast a quench leaves more disorder than a real glass has, and the composition may really crystallise or unmix.", "caution": "Some of these results are doubtful; see the notes after them.", "cell": "Number 1 of 6. One cell's values scatter about the glass's.", "atoms_in_the_cell": {"N": 22, "Ni": 50, "Ti": 28}, "structure": {"method": "A learned potential's quench, relaxed in r²SCAN by VASP.", "cubic_cell_side_angstrom": 10.355, "positions_angstrom": {"N": [[7.64, 5.82, 3.92], [6.69, 4.11, 9.6], [2.69, 3.4, 2.41], [5.66, 5.5, 5.96], [3.58, 5.8, 0.92], [3.71, 0.72, 1.97], [6.11, 10.06, 4.08], [5.26, 7.2, 3.5], [4.99, 9.05, 0.61], [2.97, 8.78, 3.32], [6.68, 1.31, 0.74], [3.45, 5.28, 4.15], [8.13, 8.3, 4.6], [3.84, 4.5, 7.57], [4.37, 2.8, 0.26], [8.03, 8.96, 9.46], [5.99, 8.14, 6.18], [5.87, 4.01, 2.41], [3.44, 7.85, 6.18], [7.04, 6.22, 1.12], [5.01, 6.67, 9.02], [7.51, 9.16, 1.81]], "Ni": [[1.17, 8.31, 2.6], [3.11, 1.29, 8.0], [10.21, 1.76, 0.22], [1.58, 7.61, 0.05], [9.35, 9.58, 8.31], [0.29, 9.98, 4.6], [3.78, 3.44, 9.06], [9.23, 0.62, 6.19], [8.99, 5.47, 7.34], [2.42, 3.38, 7.0], [1.61, 5.94, 3.83], [7.93, 2.83, 0.18], [0.86, 9.61, 6.96], [7.11, 1.68, 6.77], [7.65, 3.57, 8.12], [8.06, 2.28, 4.47], [1.17, 5.26, 7.62], [1.17, 2.45, 2.03], [1.21, 1.53, 6.2], [2.24, 7.55, 7.61], [0.11, 2.02, 4.23], [0.31, 5.72, 9.68], [0.34, 6.43, 5.85], [0.03, 7.4, 7.99], [1.57, 3.52, 9.76], [6.85, 2.24, 2.45], [8.78, 4.74, 4.94], [5.13, 0.51, 7.13], [9.87, 4.08, 0.81], [0.61, 4.12, 5.59], [3.11, 9.79, 6.49], [9.15, 2.29, 2.3], [6.9, 10.06, 8.46], [0.74, 9.83, 0.24], [9.37, 8.45, 6.06], [2.39, 9.52, 8.96], [0.82, 1.03, 8.6], [7.92, 7.47, 8.22], [10.33, 6.35, 1.64], [9.37, 8.62, 1.9], [4.12, 7.45, 0.22], [6.77, 3.9, 5.88], [3.52, 1.55, 5.43], [4.92, 2.88, 6.95], [0.17, 0.33, 2.34], [10.31, 4.27, 3.18], [4.63, 10.05, 9.42], [9.52, 7.83, 10.1], [8.74, 1.45, 8.54], [9.16, 2.95, 6.42]], "Ti": [[2.43, 3.5, 4.32], [5.47, 5.23, 4.0], [7.29, 6.73, 5.78], [8.35, 0.19, 0.45], [10.11, 3.4, 8.48], [3.51, 5.75, 6.06], [2.72, 1.46, 0.12], [8.25, 10.16, 3.54], [9.58, 6.98, 3.9], [7.16, 9.63, 6.0], [5.75, 5.19, 7.97], [4.38, 2.59, 2.15], [3.1, 5.79, 9.12], [5.43, 4.85, 0.6], [2.44, 0.46, 3.61], [5.83, 2.0, 9.4], [5.79, 10.34, 1.92], [4.73, 8.76, 4.72], [3.11, 9.36, 1.27], [8.2, 5.49, 9.94], [4.81, 8.19, 7.7], [5.77, 1.53, 4.71], [7.83, 4.69, 2.34], [7.07, 7.45, 2.89], [1.89, 4.87, 1.39], [3.5, 6.9, 2.7], [6.7, 8.03, 0.2], [1.81, 8.18, 5.03]]}}, "density": {"method": "The volume that VASP's r²SCAN gave after the learned potential's quench.", "known_error": "Against 31 measured amorphous metals it was 3% high on average, and its root-mean-square error in a change was 9%.", "g_per_cm3": 6.85}, "resistivity": {"method": "Calculated by the Kubo–Greenwood formula, in r²SCAN without spin, by our plane-wave PAW DFT code, at 500 eV on a shifted 3×3×3 mesh. The formula's delta function is broadened to a half-width of 0.1 eV at 1/e of its height. The conductivity is averaged over the axes. The structure is VASP's relaxed one, with no thermal motion, so the temperature enters only by the Fermi function. Spin–orbit coupling, localisation beyond the cell, and a real sample's impurities, voids and surfaces are left out.", "known_error": "It narrowly missed our bar on 93 measured amorphous metals with under 40% of Mn, Fe and Co. It was about 10% low on average, and the root-mean-square error of the logarithm was 26% (32% among films), against 53% for one constant. By a split made afterwards, the 71 that are based on transition metals give 21% against 28%, with 83% of clearly different pairs in the right order, where our bar is 85%. All ten that measure over 300 µΩ cm came out at 0.4 to 0.7 of that. Only one of the 93 held nitrogen, and none was a boride or phosphide of an early transition metal.", "at_300_k_microohm_cm": 195.0, "at_other_broadenings_microohm_cm": {"0.05 eV": 186.0, "0.2 eV": 198.0, "0.4 eV": 190.0}, "notes_on_the_results": {"cautions": ["Among the checked alloys that were calculated at 100 to 200 µΩ cm, one constant did as well as this method (22%), so a small difference from another such alloy may not be real."]}}, "density_of_states": {"method": "Our sums over the same levels, in r²SCAN without spin, by our plane-wave PAW DFT code, each broadened by exp(−x²/s²) with s = 0.15 eV, and counting both spins.", "known_error": "It wasn't checked against measurements. A measured Sommerfeld coefficient is larger than the bare one, by the electrons' coupling to vibrations and spins.", "at_the_fermi_level_per_ev_and_atom": 0.75}, "notes_on_the_results": {"caution": ["Some or all of this alloy's cells have partly unmixed, into domains about as wide as a cell. So the values can depend on the cell's size, and needn't be a uniform glass's."]}, "run_times": ["r²SCAN ground state and Kubo–Greenwood sums in our DFT code (100 atoms): 179 s on 16 vCPUs (AMD EPYC)."]}